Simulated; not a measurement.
{"formula": "V5Cr4Zn", "space_group": "P4/mmm", "property": "magnetocrystalline anisotropy and orbital moments", "method": {"name": "r²SCAN with spin–orbit coupling, in the projected form, by second variation, summed by tetrahedra", "program": "dft", "known_error": "On 20 ferromagnetic metals in our tests, given their measured structures and orders, it had the measured easy direction for 16 and the anisotropy constant within a factor of two for 10, but another order can reverse its sign. r²SCAN has no unique form for spins that can tilt. On 60 random magnets with small cells, in the DFT code but with smearing, older PAW data and coarser k-meshes, the spin–orbit part in its multicollinear form, which we trust less, differed from the projected form's by a median of 21%, and had the other sign for 6. In the projected form, second variation came within 10% of self-consistent runs for 56 of the 58 of those that had both."}, "notes": ["In the calculated order, spins are opposed in all of the Cr2–V3 pairs at 2.49 Å and in all of the Cr1–V1 pairs at 2.56 Å. An element's sites are numbered as they come in the structure. The real crystal's pattern can be another.", "The anisotropy is for 0 K, and includes the dipolar energy. We haven't tested the orbital moments against measurements.", "The remaining notes are on the crystal's structure and ground state.", "r²SCAN can give a metal moments that are too large, or that the real one lacks, and can choose the wrong order."], "structure": {"cell": {"a": 2.971, "c": 14.677}, "sites": [["V", "1a", 0, 0, 0], ["V", "2g", 0, 0, 0.1994], ["V", "2g", 0, 0, 0.3916], ["Cr", "2h", 0.5, 0.5, 0.0996], ["Cr", "2h", 0.5, 0.5, 0.2999], ["Zn", "1d", 0.5, 0.5, 0.5]], "relaxed_in": "r²SCAN", "starting_structure": "a calculated one from the Alexandria database"}, "values": {"anisotropy_constant_MJ_per_m3": -0.003, "anisotropy_energy_meV_per_magnetic_atom": -0.0003, "easy_plane_at_right_angles_to": "c", "direction_is_clear_of_the_k_point_error": false, "orbital_moments_μB": {"spins along c": {"V1": -0.014, "V2": -0.014, "V3": -0.023, "Cr1": -0.009, "Cr2": -0.004}, "spins along a": {"V1": -0.014, "V2": -0.014, "V3": -0.019, "Cr1": -0.008, "Cr2": -0.006}}}, "ground_state": {"method": "r²SCAN", "program": "dft", "energy_above_hull_meV_per_atom": null, "magnetic_order": "antiferromagnetic"}, "notes_on_the_results": {"notes": ["Spin–orbit coupling is added to the collinear state by second variation. In r²SCAN the spin moments within atomic spheres are V1 ±1.09, V2 ±1.01, V3 ±1.11, Cr1 ±1.75, Cr2 ±1.45 μB. The magnetic atoms are taken to be those of V1, V2, V3, Cr1 and Cr2.", "The spins come out lying in the plane at right angles to c. Along c they cost 0.0003 meV per magnetic atom more, so K = −0.0030 MJ/m³, to within about 0.0058 from the k-points and how they are summed. K is too near its error, so which direction is easier isn't settled.", "In meV per magnetic atom, the energy along a less that along c is made of +0.0018 from spin–orbit coupling in second variation with smearing, +0.0002 from removing the smearing and −0.0022 from the dipolar fields between the atoms (without a sample's shape). Half the change in each element's spin–orbit energy is V +0.0019, Cr +0.0000, Zn −0.0002. That splits what two elements cause together equally between them, and would add up to the first part if second order were exact.", "Orbital moments are means over a site's atoms, projected on orthogonalised (Löwdin) atomic orbitals, in second variation, and positive where parallel to the atom's spin.", "The dipolar part is summed over the spin density of the run without spin–orbit coupling. It leaves out each atom's field on itself, taking an atom to be all the points that lie nearest to it. With touching spheres as the atoms, it would be −0.0020 meV per magnetic atom, in place of −0.0022.", "In its projected form, r²SCAN sees the spin density only along the direction that is being tested, so a tilt of the spins away from that direction has no exchange field.", "The finest k-mesh has 1,296 points. The directions' energies are summed on it by tetrahedra, which have no smearing but converge more slowly with the k-mesh. The density, the spin and orbital moments and the elements' shares have a Gaussian smearing of 0.1 eV. The PAW data and the cutoff, of 528 eV, are the defaults of the DFT code.", "The remaining notes are on the crystal's structure and ground state.", "The energy above the hull isn't given."]}, "run_times": {"this_property": ["r²SCAN single point (20 atoms, 162 k-points, spin-polarised): 29 s on 8 vCPUs (Intel Xeon).", "NumPy and SciPy, dipolar sum over the spin density: 6 s on 8 vCPUs (Intel Xeon).", "r²SCAN single point with force-theorem magnetic anisotropy, continued from the converged state, 2 runs (20 atoms, 162 k-points, spin-polarised): 1.8 min and 5.6 min (1,296-point k-mesh for the non-self-consistent bands) on 8 vCPUs (Intel Xeon).", "Together these used 63 vCPU-minutes."]}}